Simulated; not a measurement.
{"formula": "C8H16Ba2O14", "space_group": "P-1", "property": "infrared spectrum", "method": {"name": "r²SCAN+rVV10, from the harmonic vibrations at Γ and the Born charges, with the response to a field in r²SCAN", "program": "dft", "known_error": "In our tests of r²SCAN on 200 measured infrared and Raman lines of 41 crystals, half of the frequencies were within 1.6% and nine in ten within 7%, soft ones worst, but no intensity was compared with a measurement."}, "notes": ["By symmetry, the optical modes are 60Ag, seen in Raman spectra alone; and 57Au, seen in infrared spectra alone.", "Only a few kinds of bond are examined in naming a mode's motion, so it may also stretch others.", "The lines are at their harmonic, transverse frequencies. Stability away from Γ wasn't calculated. Intensities are areas, averaged over directions and for a mole of the formula as it's written. A relative one has the largest as 100, and is null where symmetry forbids the line. Only the main shares of the kinetic energy are given.", "Harmonic stretches of bonds to H lie several per cent above the real ones.", "The remaining notes are on the crystal's structure and ground state.", "The gap in r²SCAN+rVV10 is typically 20 to 30% too narrow, by our tests."], "caution": "Some of these results are doubtful; see the notes after them.", "values": {"infrared_active_lines": 57, "strongest_line_cm-1": 3550, "its_intensity_km_per_mol": 3620, "total_intensity_km_per_mol": 27812, "highest_polar_longitudinal_frequency_cm-1": 3599, "lines": [{"frequency_cm-1": 62, "symmetry": "Ag", "relative_intensity": null, "raman_active": true, "kinetic_energy": "O 64%, Ba 24%"}, {"frequency_cm-1": 72, "symmetry": "Ag", "relative_intensity": null, "raman_active": true, "kinetic_energy": "Ba 56%, O 35%"}, {"frequency_cm-1": 79, "symmetry": "Au", "relative_intensity": 0, "raman_active": false, "kinetic_energy": "O 82%", "motion": "shifts H₂O groups"}, {"frequency_cm-1": 86, "symmetry": "Ag", "relative_intensity": null, "raman_active": true, "kinetic_energy": "Ba 55%, O 41%"}, {"frequency_cm-1": 91, "symmetry": "Ag", "relative_intensity": null, "raman_active": true, "kinetic_energy": "O 70%"}, {"frequency_cm-1": 93, "symmetry": "Ag", "relative_intensity": null, "raman_active": true, "kinetic_energy": "O 52%, Ba 40%"}, {"frequency_cm-1": 95, "symmetry": "Au", "relative_intensity": 0, "raman_active": false, "kinetic_energy": "O 62%, C 23%", "motion": "bends C₈H₄O₈ groups"}, {"frequency_cm-1": 99, "symmetry": "Au", "relative_intensity": 3, "raman_active": false, "kinetic_energy": "O 57%, Ba 31%"}, {"frequency_cm-1": 100, "symmetry": "Ag", "relative_intensity": null, "raman_active": true, "kinetic_energy": "O 52%, Ba 38%"}, {"frequency_cm-1": 106, "symmetry": "Au", "relative_intensity": 1, "raman_active": false, "kinetic_energy": "O 51%, Ba 27%, C 18%"}, {"frequency_cm-1": 117, "symmetry": "Ag", "relative_intensity": null, "raman_active": true, "kinetic_energy": "O 77%"}, {"frequency_cm-1": 118, "symmetry": "Au", "relative_intensity": 0, "raman_active": false, "kinetic_energy": "O 65%, C 24%"}, {"frequency_cm-1": 125, "symmetry": "Ag", "relative_intensity": null, "raman_active": true, "kinetic_energy": "O 67%, Ba 24%"}, {"frequency_cm-1": 131, "symmetry": "Au", "relative_intensity": 1, "raman_active": false, "kinetic_energy": "O 66%, Ba 20%"}, {"frequency_cm-1": 140, "symmetry": "Au", "relative_intensity": 1, "raman_active": false, "kinetic_energy": "O 72%", "motion": "bends C₈H₄O₈ groups"}, {"frequency_cm-1": 146, "symmetry": "Ag", "relative_intensity": null, "raman_active": true, "kinetic_energy": "O 79%", "motion": "shifts H₂O groups"}, {"frequency_cm-1": 148, "symmetry": "Au", "relative_intensity": 2, "raman_active": false, "kinetic_energy": "O 74%", "motion": "shifts H₂O groups"}, {"frequency_cm-1": 156, "symmetry": "Ag", "relative_intensity": null, "raman_active": true, "kinetic_energy": "O 85%"}, {"frequency_cm-1": 158, "symmetry": "Au", "relative_intensity": 2, "raman_active": false, "kinetic_energy": "O 70%"}, {"frequency_cm-1": 181, "symmetry": "Au", "relative_intensity": 0, "raman_active": false, "kinetic_energy": "O 83%", "motion": "shifts H₂O groups"}, {"frequency_cm-1": 182, "symmetry": "Ag", "relative_intensity": null, "raman_active": true, "kinetic_energy": "O 84%", "motion": "shifts H₂O groups"}, {"frequency_cm-1": 187, "symmetry": "Ag", "relative_intensity": null, "raman_active": true, "kinetic_energy": "O 77%"}, {"frequency_cm-1": 192, "symmetry": "Au", "relative_intensity": 1, "raman_active": false, "kinetic_energy": "O 86%"}, {"frequency_cm-1": 195, "symmetry": "Ag", "relative_intensity": null, "raman_active": true, "kinetic_energy": "O 84%", "motion": "shifts H₂O groups"}, {"frequency_cm-1": 207, "symmetry": "Au", "relative_intensity": 7, "raman_active": false, "kinetic_energy": "O 81%", "motion": "shifts H₂O groups"}, {"frequency_cm-1": 213, "symmetry": "Ag", "relative_intensity": null, "raman_active": true, "kinetic_energy": "O 82%"}, {"frequency_cm-1": 220, "symmetry": "Au", "relative_intensity": 4, "raman_active": false, "kinetic_energy": "O 87%", "motion": "shifts H₂O groups"}, {"frequency_cm-1": 231, "symmetry": "Ag", "relative_intensity": null, "raman_active": true, "kinetic_energy": "O 87%", "motion": "shifts H₂O groups"}, {"frequency_cm-1": 238, "symmetry": "Au", "relative_intensity": 2, "raman_active": false, "kinetic_energy": "O 87%"}, {"frequency_cm-1": 246, "symmetry": "Ag", "relative_intensity": null, "raman_active": true, "kinetic_energy": "O 85%"}, {"frequency_cm-1": 247, "symmetry": "Au", "relative_intensity": 2, "raman_active": false, "kinetic_energy": "O 87%"}, {"frequency_cm-1": 254, "symmetry": "Ag", "relative_intensity": null, "raman_active": true, "kinetic_energy": "O 89%", "motion": "shifts H₂O groups"}, {"frequency_cm-1": 262, "symmetry": "Ag", "relative_intensity": null, "raman_active": true, "kinetic_energy": "O 85%", "motion": "shifts H₂O groups"}, {"frequency_cm-1": 263, "symmetry": "Au", "relative_intensity": 1, "raman_active": false, "kinetic_energy": "O 83%", "motion": "shifts H₂O groups"}, {"frequency_cm-1": 265, "symmetry": "Ag", "relative_intensity": null, "raman_active": true, "kinetic_energy": "O 74%, C 22%", "motion": "bends C₈H₄O₈ groups"}, {"frequency_cm-1": 268, "symmetry": "Au", "relative_intensity": 1, "raman_active": false, "kinetic_energy": "O 82%", "motion": "shifts H₂O groups"}, {"frequency_cm-1": 279, "symmetry": "Ag", "relative_intensity": null, "raman_active": true, "kinetic_energy": "O 81%"}, {"frequency_cm-1": 285, "symmetry": "Au", "relative_intensity": 0, "raman_active": false, "kinetic_energy": "O 83%", "motion": "shifts H₂O groups"}, {"frequency_cm-1": 346, "symmetry": "Ag", "relative_intensity": null, "raman_active": true, "kinetic_energy": "O 74%, C 19%", "motion": "bends C₈H₄O₈ groups"}, {"frequency_cm-1": 393, "symmetry": "Au", "relative_intensity": 2, "raman_active": false, "kinetic_energy": "O 67%, C 29%", "motion": "bends C₈H₄O₈ groups"}, {"frequency_cm-1": 408, "symmetry": "Au", "relative_intensity": 2, "raman_active": false, "kinetic_energy": "O 70%, C 28%", "motion": "bends C₈H₄O₈ groups"}, {"frequency_cm-1": 408, "symmetry": "Ag", "relative_intensity": null, "raman_active": true, "kinetic_energy": "O 79%, C 19%", "motion": "bends C₈H₄O₈ groups"}, {"frequency_cm-1": 489, "symmetry": "Ag", "relative_intensity": null, "raman_active": true, "kinetic_energy": "C 49%, O 28%, H 23%", "motion": "bends C₈H₄O₈ groups"}, {"frequency_cm-1": 503, "symmetry": "Au", "relative_intensity": 5, "raman_active": false, "kinetic_energy": "H 95%", "motion": "turns H₂O groups"}, {"frequency_cm-1": 512, "symmetry": "Ag", "relative_intensity": null, "raman_active": true, "kinetic_energy": "H 78%", "motion": "turns H₂O groups"}, {"frequency_cm-1": 542, "symmetry": "Ag", "relative_intensity": null, "raman_active": true, "kinetic_energy": "H 97%", "motion": "turns H₂O groups"}, {"frequency_cm-1": 548, "symmetry": "Au", "relative_intensity": 11, "raman_active": false, "kinetic_energy": "H 93%", "motion": "turns H₂O groups"}, {"frequency_cm-1": 572, "symmetry": "Au", "relative_intensity": 5, "raman_active": false, "kinetic_energy": "O 42%, C 42%, H 16%", "motion": "bends C₈H₄O₈ groups"}, {"frequency_cm-1": 596, "symmetry": "Ag", "relative_intensity": null, "raman_active": true, "kinetic_energy": "H 42%, C 33%, O 25%", "motion": "bends C₈H₄O₈ groups"}, {"frequency_cm-1": 610, "symmetry": "Ag", "relative_intensity": null, "raman_active": true, "kinetic_energy": "H 70%, O 16%", "motion": "turns H₂O groups"}, {"frequency_cm-1": 615, "symmetry": "Au", "relative_intensity": 8, "raman_active": false, "kinetic_energy": "H 73%", "motion": "turns H₂O groups"}, {"frequency_cm-1": 632, "symmetry": "Ag", "relative_intensity": null, "raman_active": true, "kinetic_energy": "H 96%", "motion": "turns H₂O groups"}, {"frequency_cm-1": 632, "symmetry": "Au", "relative_intensity": 13, "raman_active": false, "kinetic_energy": "C 38%, O 34%, H 28%", "motion": "bends C₈H₄O₈ groups"}, {"frequency_cm-1": 652, "symmetry": "Au", "relative_intensity": 11, "raman_active": false, "kinetic_energy": "H 91%", "motion": "turns H₂O groups"}, {"frequency_cm-1": 676, "symmetry": "Ag", "relative_intensity": null, "raman_active": true, "kinetic_energy": "H 89%", "motion": "turns H₂O groups"}, {"frequency_cm-1": 677, "symmetry": "Au", "relative_intensity": 3, "raman_active": false, "kinetic_energy": "H 92%", "motion": "turns H₂O groups"}, {"frequency_cm-1": 696, "symmetry": "Ag", "relative_intensity": null, "raman_active": true, "kinetic_energy": "C 39%, H 33%, O 28%", "motion": "bends C₈H₄O₈ groups"}, {"frequency_cm-1": 711, "symmetry": "Au", "relative_intensity": 11, "raman_active": false, "kinetic_energy": "H 66%, O 18%, C 16%", "motion": "turns H₂O groups"}, {"frequency_cm-1": 728, "symmetry": "Au", "relative_intensity": 5, "raman_active": false, "kinetic_energy": "H 45%, C 32%, O 23%", "motion": "bends C₈H₄O₈ groups"}, {"frequency_cm-1": 733, "symmetry": "Ag", "relative_intensity": null, "raman_active": true, "kinetic_energy": "C 66%, O 18%, H 16%", "motion": "bends C₈H₄O₈ groups"}, {"frequency_cm-1": 741, "symmetry": "Au", "relative_intensity": 0, "raman_active": false, "kinetic_energy": "C 69%, O 23%", "motion": "bends C₈H₄O₈ groups"}, {"frequency_cm-1": 746, "symmetry": "Ag", "relative_intensity": null, "raman_active": true, "kinetic_energy": "H 40%, C 33%, O 28%", "motion": "bends C₈H₄O₈ groups"}, {"frequency_cm-1": 759, "symmetry": "Ag", "relative_intensity": null, "raman_active": true, "kinetic_energy": "H 56%, C 24%, O 20%"}, {"frequency_cm-1": 782, "symmetry": "Au", "relative_intensity": 3, "raman_active": false, "kinetic_energy": "H 92%", "motion": "turns H₂O groups"}, {"frequency_cm-1": 792, "symmetry": "Ag", "relative_intensity": null, "raman_active": true, "kinetic_energy": "H 88%", "motion": "turns H₂O groups"}, {"frequency_cm-1": 806, "symmetry": "Au", "relative_intensity": 0, "raman_active": false, "kinetic_energy": "H 89%", "motion": "turns H₂O groups"}, {"frequency_cm-1": 811, "symmetry": "Ag", "relative_intensity": null, "raman_active": true, "kinetic_energy": "H 88%", "motion": "turns H₂O groups"}, {"frequency_cm-1": 845, "symmetry": "Au", "relative_intensity": 4, "raman_active": false, "kinetic_energy": "C 47%, O 31%, H 22%", "motion": "bends C₈H₄O₈ groups"}, {"frequency_cm-1": 857, "symmetry": "Ag", "relative_intensity": null, "raman_active": true, "kinetic_energy": "H 44%, C 35%, O 20%"}, {"frequency_cm-1": 875, "symmetry": "Ag", "relative_intensity": null, "raman_active": true, "kinetic_energy": "C 64%, O 20%, H 16%", "motion": "bends C₈H₄O₈ groups"}, {"frequency_cm-1": 878, "symmetry": "Au", "relative_intensity": 5, "raman_active": false, "kinetic_energy": "C 45%, H 29%, O 26%"}, {"frequency_cm-1": 907, "symmetry": "Ag", "relative_intensity": null, "raman_active": true, "kinetic_energy": "H 60%, C 26%", "motion": "turns H₂O groups"}, {"frequency_cm-1": 920, "symmetry": "Au", "relative_intensity": 8, "raman_active": false, "kinetic_energy": "H 70%, C 19%", "motion": "turns H₂O groups"}, {"frequency_cm-1": 995, "symmetry": "Ag", "relative_intensity": null, "raman_active": true, "kinetic_energy": "C 54%, O 32%", "motion": "stretches C–C"}, {"frequency_cm-1": 1000, "symmetry": "Au", "relative_intensity": 1, "raman_active": false, "kinetic_energy": "C 57%, O 28%, H 16%", "motion": "stretches C–C antisymmetrically"}, {"frequency_cm-1": 1014, "symmetry": "Au", "relative_intensity": 0, "raman_active": false, "kinetic_energy": "C 60%, O 21%, H 19%"}, {"frequency_cm-1": 1016, "symmetry": "Ag", "relative_intensity": null, "raman_active": true, "kinetic_energy": "C 78%, O 16%", "motion": "stretches C–C antisymmetrically"}, {"frequency_cm-1": 1056, "symmetry": "Au", "relative_intensity": 0, "raman_active": false, "kinetic_energy": "C 52%, H 41%"}, {"frequency_cm-1": 1098, "symmetry": "Ag", "relative_intensity": null, "raman_active": true, "kinetic_energy": "C 60%, H 34%", "motion": "stretches C–C"}, {"frequency_cm-1": 1121, "symmetry": "Au", "relative_intensity": 2, "raman_active": false, "kinetic_energy": "H 65%, C 34%", "motion": "bends C₈H₄O₈ groups"}, {"frequency_cm-1": 1157, "symmetry": "Ag", "relative_intensity": null, "raman_active": true, "kinetic_energy": "H 75%, C 22%", "motion": "bends C₈H₄O₈ groups"}, {"frequency_cm-1": 1196, "symmetry": "Ag", "relative_intensity": null, "raman_active": true, "kinetic_energy": "H 72%, C 25%", "motion": "bends C₈H₄O₈ groups"}, {"frequency_cm-1": 1226, "symmetry": "Au", "relative_intensity": 3, "raman_active": false, "kinetic_energy": "H 81%, C 15%", "motion": "bends C₈H₄O₈ groups"}, {"frequency_cm-1": 1247, "symmetry": "Au", "relative_intensity": 0, "raman_active": false, "kinetic_energy": "H 70%, C 29%", "motion": "bends C₈H₄O₈ groups"}, {"frequency_cm-1": 1269, "symmetry": "Ag", "relative_intensity": null, "raman_active": true, "kinetic_energy": "H 66%, C 26%", "motion": "bends C₈H₄O₈ groups"}, {"frequency_cm-1": 1314, "symmetry": "Au", "relative_intensity": 4, "raman_active": false, "kinetic_energy": "H 43%, C 41%, O 16%"}, {"frequency_cm-1": 1335, "symmetry": "Ag", "relative_intensity": null, "raman_active": true, "kinetic_energy": "H 52%, C 40%", "motion": "bends C₈H₄O₈ groups"}, {"frequency_cm-1": 1399, "symmetry": "Ag", "relative_intensity": null, "raman_active": true, "kinetic_energy": "C 64%, O 31%", "motion": "stretches C–O symmetrically"}, {"frequency_cm-1": 1406, "symmetry": "Au", "relative_intensity": 40, "raman_active": false, "kinetic_energy": "C 64%, O 31%", "motion": "stretches C–O symmetrically"}, {"frequency_cm-1": 1413, "symmetry": "Au", "relative_intensity": 22, "raman_active": false, "kinetic_energy": "C 66%, O 27%", "motion": "stretches C–O symmetrically"}, {"frequency_cm-1": 1451, "symmetry": "Ag", "relative_intensity": null, "raman_active": true, "kinetic_energy": "C 67%, O 30%", "motion": "stretches C–O"}, {"frequency_cm-1": 1560, "symmetry": "Au", "relative_intensity": 75, "raman_active": false, "kinetic_energy": "C 70%, O 27%", "motion": "stretches C–O antisymmetrically"}, {"frequency_cm-1": 1562, "symmetry": "Ag", "relative_intensity": null, "raman_active": true, "kinetic_energy": "C 68%, O 28%", "motion": "stretches C–O antisymmetrically"}, {"frequency_cm-1": 1573, "symmetry": "Au", "relative_intensity": 46, "raman_active": false, "kinetic_energy": "C 66%, O 27%", "motion": "stretches C–O antisymmetrically"}, {"frequency_cm-1": 1600, "symmetry": "Ag", "relative_intensity": null, "raman_active": true, "kinetic_energy": "C 62%, O 24%", "motion": "stretches C–O antisymmetrically"}, {"frequency_cm-1": 1610, "symmetry": "Au", "relative_intensity": 9, "raman_active": false, "kinetic_energy": "H 91%", "motion": "bends H₂O groups"}, {"frequency_cm-1": 1632, "symmetry": "Au", "relative_intensity": 3, "raman_active": false, "kinetic_energy": "H 91%", "motion": "bends H₂O groups"}, {"frequency_cm-1": 1634, "symmetry": "Ag", "relative_intensity": null, "raman_active": true, "kinetic_energy": "H 82%", "motion": "bends H₂O groups"}, {"frequency_cm-1": 1685, "symmetry": "Ag", "relative_intensity": null, "raman_active": true, "kinetic_energy": "H 93%", "motion": "bends H₂O groups"}, {"frequency_cm-1": 1697, "symmetry": "Au", "relative_intensity": 6, "raman_active": false, "kinetic_energy": "H 94%", "motion": "bends H₂O groups"}, {"frequency_cm-1": 1702, "symmetry": "Ag", "relative_intensity": null, "raman_active": true, "kinetic_energy": "H 93%", "motion": "bends H₂O groups"}, {"frequency_cm-1": 3084, "symmetry": "Au", "relative_intensity": 0, "raman_active": false, "kinetic_energy": "H 92%", "motion": "stretches C–H"}, {"frequency_cm-1": 3090, "symmetry": "Ag", "relative_intensity": null, "raman_active": true, "kinetic_energy": "H 92%", "motion": "stretches C–H"}, {"frequency_cm-1": 3094, "symmetry": "Ag", "relative_intensity": null, "raman_active": true, "kinetic_energy": "H 92%", "motion": "stretches C–H"}, {"frequency_cm-1": 3099, "symmetry": "Au", "relative_intensity": 0, "raman_active": false, "kinetic_energy": "H 92%", "motion": "stretches C–H"}, {"frequency_cm-1": 3267, "symmetry": "Ag", "relative_intensity": null, "raman_active": true, "kinetic_energy": "H 93%", "motion": "stretches O–H"}, {"frequency_cm-1": 3280, "symmetry": "Au", "relative_intensity": 82, "raman_active": false, "kinetic_energy": "H 95%", "motion": "stretches O–H"}, {"frequency_cm-1": 3434, "symmetry": "Ag", "relative_intensity": null, "raman_active": true, "kinetic_energy": "H 95%", "motion": "stretches O–H"}, {"frequency_cm-1": 3442, "symmetry": "Au", "relative_intensity": 90, "raman_active": false, "kinetic_energy": "H 95%", "motion": "stretches O–H"}, {"frequency_cm-1": 3451, "symmetry": "Au", "relative_intensity": 57, "raman_active": false, "kinetic_energy": "H 94%", "motion": "stretches O–H"}, {"frequency_cm-1": 3451, "symmetry": "Ag", "relative_intensity": null, "raman_active": true, "kinetic_energy": "H 94%", "motion": "stretches O–H"}, {"frequency_cm-1": 3467, "symmetry": "Ag", "relative_intensity": null, "raman_active": true, "kinetic_energy": "H 96%", "motion": "stretches O–H symmetrically"}, {"frequency_cm-1": 3469, "symmetry": "Au", "relative_intensity": 46, "raman_active": false, "kinetic_energy": "H 94%", "motion": "stretches O–H"}, {"frequency_cm-1": 3543, "symmetry": "Ag", "relative_intensity": null, "raman_active": true, "kinetic_energy": "H 93%", "motion": "stretches O–H antisymmetrically"}, {"frequency_cm-1": 3550, "symmetry": "Au", "relative_intensity": 100, "raman_active": false, "kinetic_energy": "H 93%", "motion": "stretches O–H antisymmetrically"}, {"frequency_cm-1": 3572, "symmetry": "Ag", "relative_intensity": null, "raman_active": true, "kinetic_energy": "H 94%", "motion": "stretches O–H"}, {"frequency_cm-1": 3577, "symmetry": "Au", "relative_intensity": 51, "raman_active": false, "kinetic_energy": "H 94%", "motion": "stretches O–H"}]}, "structure": {"cell": {"a": 6.256, "b": 7.873, "c": 8.888, "alpha": 104.29, "beta": 103.46, "gamma": 106.18}, "sites": [["Ba", "2i", 0.1492, 0.2654, 0.4223], ["H", "2i", 0.1867, 0.7239, 0.9758], ["H", "2i", 0.1842, 0.145, 0.8334], ["H", "2i", 0.2215, 0.3791, 0.0557], ["H", "2i", 0.2353, 0.0638, 0.9746], ["H", "2i", 0.2734, 0.8965, 0.4221], ["H", "2i", 0.3704, 0.0398, 0.6004], ["H", "2i", 0.3884, 0.0173, 0.2026], ["H", "2i", 0.4497, 0.7764, 0.7615], ["C", "2i", 0.1107, 0.5715, 0.9376], ["C", "2i", 0.1605, 0.4967, 0.081], ["C", "2i", 0.1678, 0.4879, 0.7864], ["C", "2i", 0.3185, 0.6394, 0.2459], ["O", "2i", 0.1648, 0.027, 0.856], ["O", "2i", 0.1736, 0.5782, 0.6853], ["O", "2i", 0.1979, 0.334, 0.7606], ["O", "2i", 0.2232, 0.9589, 0.51], ["O", "2i", 0.3718, 0.8117, 0.2611], ["O", "2i", 0.3857, 0.1403, 0.2016], ["O", "2i", 0.3797, 0.5809, 0.3624]], "relaxed_in": "r²SCAN+rVV10", "starting_structure": "a measured one from the Crystallography Open Database"}, "ground_state": {"method": "r²SCAN+rVV10", "program": "dft", "energy_above_hull_meV_per_atom": 88, "magnetic_order": "none"}, "notes_on_the_results": {"notes": ["The second strongest line, at 3442 cm⁻¹, is 90% as strong as the strongest, so a small error could make them change places.", "The Born charges, as means over directions and each element's atoms, are 2.64 for Ba, 0.45 for H, 0.78 for C and −1.34 for O. A line's dipole needn't follow from the mean Born charges, since their principal values run from −0.05 to 1.38 for H, from −0.52 to 2.72 for C and from −2.61 to −0.56 for O."]}, "run_times": {"this_property": ["r²SCAN+rVV10 finite-difference Γ-point phonons with their ground state (40 atoms, 36 k-points): 21 min on 16 vCPUs (Intel Xeon).", "r²SCAN DFPT permittivity and Born charges with their ground state (40 atoms, 36 k-points, further k-points of its own for the field's response): 32 s on 16 vCPUs (Intel Xeon).", "Together these used 5.7 vCPU-hours."]}}